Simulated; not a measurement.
{"formula": "PuIF", "space_group": "P4/nmm", "property": "Bader charges", "method": {"name": "r²SCAN+rVV10, with Bader's analysis of the density", "program": "our DFT code", "known_error": "In our tests on over 100 crystals, our DFT code's and VASP's mean charges of an element differed by 0.01 e in the median, and by about 0.3 e at most, in perchlorates, where our DFT code's match a calculation with all the electrons."}, "notes": ["A Bader charge is not an oxidation state: in a salt it's usually smaller, and in an alloy it also counts how the atoms share the space.", "Our own script averages the atoms' charges, and gives any maximum of the density on a bond between two like atoms of a non-metal or metalloid to those atoms.", "Electrons between the atoms, as in an electride, count as an atom's unless the density has a maximum there.", "The values leave out spin–orbit coupling.", "The remaining notes are on the crystal's structure and ground state.", "A partly filled 5f shell has several states in r²SCAN, and a calculation can end in one that is up to 0.1 eV per atom above the lowest, with another gap and another ranking of the magnetic orders. In our tests, r²SCAN's volumes for metals with moments on plutonium ran from 6% too small to 10% too large.", "The ground state's moments on plutonium are the spins alone, without the orbital moments that spin–orbit coupling brings. The real moments on plutonium, and their order, may be quite different, and in many such metals they vanish.", "DFT can miss strong correlation in the 5f bands of plutonium, so the real states at the Fermi level may be quite different.", "Without a U, r²SCAN+rVV10 can turn an insulating oxide or halide with moments into a metal.", "r²SCAN+rVV10 can give a metal moments that are too large, or that the real one lacks, and can choose the wrong order."], "caution": "The crystal's structure or ground state is in some doubt; see the notes after the results.", "structure": {"origin_choice": 2, "cell": {"a": 4.284, "c": 7.818}, "sites": [["Pu", "2c", 0.25, 0.25, 0.1796], ["I", "2c", 0.25, 0.25, 0.6521], ["F", "2a", 0.75, 0.25, 0]], "relaxed_in": "r²SCAN+rVV10", "starting_structure": "a calculated one from the Alexandria database"}, "values": {"mean_charges_e": {"Pu": 1.58, "I": -0.73, "F": -0.85}, "mean_basin_volumes_Å3": {"Pu": 22.0, "I": 37.3, "F": 12.4}}, "ground_state": {"method": "r²SCAN+rVV10", "program": "our DFT code", "energy_above_hull_meV_per_atom": 31, "magnetic_order": "antiferromagnetic", "kind_of_order_is_decided_in_this_method": false}, "notes_on_the_results": {"notes": ["The remaining notes are on the crystal's structure and ground state.", "The crystal's relaxation moved far from the starting structure.", "The crystal's strongest bonds, judged by their lengths, formed layers before its relaxation, and now form a three-dimensional network.", "The magnetic order is undecided, since the lowest states are too close to rank with confidence.", "Spin–orbit coupling takes the ground state's density of states at the Fermi level from 0.71 to 0.00 per eV per atom. So large a change may come from a sharp peak, and is then unreliable."]}, "run_times": {"this_property": ["Our DFT code, r²SCAN+rVV10 single point with Bader charges (12 atoms, 324 k-points, spin-polarised): 31 s on 16 vCPUs (Intel Xeon)."]}}